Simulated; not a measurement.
{"formula": "Na2BaTiSe4", "space_group": "I-42m", "property": "refractive index and optical absorption", "method": {"name": "r²SCAN+rVV10 by independent particles, moved to HSE06's gap, without excitons, local fields, phonons or spin–orbit coupling", "program": "dft", "known_error": "In our tests on 54 crystals with direct gaps over 1.2 eV, it missed the refractive index measured below the gap by 3% on average, while Abbe numbers were about a quarter too high, and absorption near the edge was often only half the measured."}, "notes": ["The onsets share the error of HSE06's gap. In our tests on 150 semiconductors to which it gave 1 to 4 eV, HSE06 missed the measured gap by 0.3 eV on average, and was up to about 1 eV too narrow in ionic ones.", "Coordinates of k are in the reciprocal axes of the conventional cell.", "The remaining notes are on the crystal's structure and ground state.", "The gap in r²SCAN+rVV10 is typically 20 to 30% too narrow, by our tests."], "structure": {"cell": {"a": 7.452, "c": 8.216}, "sites": [["Na", "4d", 0, 0.5, 0.25], ["Ba", "2a", 0, 0, 0], ["Ti", "2b", 0, 0, 0.5], ["Se", "8i", 0.189, 0.189, 0.339]], "relaxed_in": "r²SCAN+rVV10", "starting_structure": "a calculated one from the Alexandria database"}, "values": {"refractive_index_at_long_wavelengths": 2.28, "electronic_permittivity": 5.2, "refractive_index_at_589_nm": 2.47, "refractive_index_at_589_nm_by_polarisation": {"across c": 2.48, "along c": 2.47}, "birefringence_at_long_wavelengths": 0.01, "birefringence_at_589_nm": 0.007, "abbe_number": null, "onset_of_direct_absorption_at_1_per_μm_eV": 2.7, "onset_above_band_gap_eV": 0.17, "onset_of_direct_absorption_at_10_per_μm_eV": 3.12, "direct_absorption_at_589_nm_per_μm": 0, "efficiency_of_an_ideal_solar_cell_0.5_μm_thick_by_direct_absorption_percent": 8.2}, "ground_state": {"method": "r²SCAN+rVV10", "program": "dft", "energy_above_hull_meV_per_atom": 40, "magnetic_order": "none"}, "notes_on_the_results": {"notes": ["Every transition is moved up by 0.66 eV, which makes the least direct gap 2.53 eV, as in HSE06. That is also its band gap.", "The transition across r²SCAN+rVV10's least direct gap, at the zone-boundary point k = (0, 0, 1), is forbidden or nearly so: its Kane energy 2|p|²/m is under 0.01 eV. The first transition at that point whose mean Kane energy is 1 eV or more lies 1.31 eV higher.", "Some polarisation reaches 1 per μm at 2.66 eV, and at 2.81 eV all of them do, a spread of 0.16 eV. By axis, it is first reached at 2.81 eV across c and 2.66 eV along c.", "Up to 10 eV, the mean ε₂, smoothed by 0.1 eV, has peaks of 7.1 at 4.2 eV, 9.0 at 4.8 eV and 5.6 at 7.1 eV.", "The mean index rises by 0.2119 from 656 to 486 nm, for an Abbe number of 7.0, which doesn't count, since the crystal absorbs at or near those wavelengths.", "Sunlight (AM1.5G) offers 5.9 mA/cm² above the band gap of 2.53 eV, of which a film 500 nm thick on a mirror, with no reflection at its front, absorbs 4.0. With only the radiative loss of a perfect absorber with that gap, a film's efficiency would be 8.2%."]}, "run_times": {"this_property": ["HSE06 single point with band energies (8 atoms, 45 k-points, bands at 4 k-points): 24 s on 16 vCPUs (Intel Xeon).", "r²SCAN+rVV10 single point with independent-particle optics (8 atoms, 72 k-points, 36-point k-mesh for the optics, 103 bands, k·p interpolation between the k-points): 64 s on 4 vCPUs (Intel Xeon).", "r²SCAN+rVV10 single point with independent-particle optics (8 atoms, 72 k-points, 1 k-point for the optics, 26 empty bands): 37 s on 4 vCPUs (Intel Xeon).", "Together these used 13 vCPU-minutes."]}}